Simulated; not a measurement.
{"material": "HfO2 with Y on 12.5% of the cation sites and compensating vacancies on 3.12% of the O sites, with the dopants filling adjacent cation planes in turn, normal to the polar phase's c axis, stress-free", "wanted": "its permittivity, stiffness and piezoelectric constants", "series": ["HfO2 with 4 Y on cation sites and 2 anion vacancies, in a cell of 32 formula units, stress-free: the dopants' arrangement changes", "HfO2 with 4 X on cation sites and 2 anion vacancies, in a cell of 32 formula units, with the dopants filling adjacent cation planes in turn, normal to the polar phase's c axis, stress-free: the element X changes", "HfO2 with 2n Y on cation sites and n anion vacancies, in a cell of 32 formula units, with the dopants filling adjacent cation planes in turn, normal to the polar phase's c axis, stress-free: the number n changes"], "method": "Plane-wave PAW DFT in our DFT code, at 0 K, in a neutral periodic cell of 32 formula units, Hf28Y4O62, with a smooth cutoff centred at 570 eV (510 in HSE06). Structures were searched with the learned potential PET-MAD, and relaxed on the forces of r²SCAN+rVV10. Vacancies and guest anions are on the lowest sites that a search of each stress-free phase found. The search for the tetragonal phase leans against forms in which Hf and Zr lose their eighth bond, so such a form can lie lower. The cell's edges are relaxed and its angles held, but for the monoclinic one. Values in r²SCAN, PBEsol, LDA and HSE06 are each relaxed again in that functional, on its own lattice. Gaps are between the last filled and the first empty level on four k-points that include Γ, after a search for lower electronic states. Optical permittivities and Born charges are by perturbation theory, on k-points that our DFT code refines. The ions' harmonic response, the stiffness and the Berry phases are by finite differences on the k-point (¼, ¼, ¼), and in HSE06 on those four points.", "definitions": "Permittivities are relative and at fixed strain, stiffnesses are at fixed field, and piezoelectric constants are the proper ones. All are those of one domain, with no part from moving walls, hopping defects or a change of phase. Axes 1, 2 and 3 are x, y and z, which lie along or near each cell's a, b and c. In the polar phase a is the long axis, and c points along the polarisation as counted from the fluorite structure. The tetragonal phase has a cell like the fluorite's, and its fourfold axis is that of its largest shift, which is usually a. d33f is along c, with the plane across it clamped. A mean is a third of the trace. The effective polar frequency is that at which one vibration with all the Born charges' strength would give the ions' part of the permittivity. The shifts are means along axis 3, for a field or a strain along it, and linearity is tested only there. Coordinations are Hoppe's effective ones.", "known_errors": ["Mean errors of r²SCAN+rVV10 against measurements at room temperature, with marks that were set beforehand: monoclinic and polar fluorites' static permittivity, 17% on 4 values (mark 25%); bulk yttria-stabilised zirconia's static permittivity, 21% on 4 values (mark 20%) and 44% on 1 change with doping, which misses; doped tetragonal and cubic films' static permittivity, 41% on 6 values (mark 25%), which misses; yttria-stabilised zirconia's optical permittivity, 9% on 1 value (mark 10%).", "For HfO2 and its alloys alone, the sizes were off by these amounts: static permittivity −31 to +145% (8 values).", "For ZrO2 and its alloys alone, the sizes were off by these amounts: static permittivity −11 to +27% (6 values); optical permittivity +9% (1 value).", "Laboratories differ by up to about half on these permittivities. Stiffnesses, piezoelectric constants, strained films and uncompensated vacancies weren't checked against measurements.", "Against denser k-meshes, in one or two doped cells, the semilocal permittivities, stiffnesses and e33 moved by 0.2% at most, and the shears' e by under 2%, but the one k-point splits tetragonal HfO2's two equal principal values by up to 6%.", "In 16 polar cells VASP, along our DFT code's patterns of shifts, differed on average by 2.9% in the ions' part of ε33, 3.7% in e33 and 0.6% in C33.", "In 3 doped hafnias, the standard deviation between two or three quasi-random arrangements was 0 to 2% in the monoclinic phase's mean static permittivity, 1 to 5% in the polar one's, 18 to 39% in the tetragonal one's and 7 to 43% in e33.", "In 5 doped zirconias, the standard deviation between two or three quasi-random arrangements was 0 to 1% in the monoclinic phase's mean static permittivity, 1 to 10% in the polar one's, 2 to 7% in the tetragonal one's and 3 to 32% in e33."], "doubts": ["Some of these results are doubtful; see the notes after them."], "phases": {"polar orthorhombic (Pca2₁)": {"mean_static_permittivity": {"r²SCAN+rVV10": 21.2, "r²SCAN": 21.9, "PBEsol": 22.5, "LDA": 21.4, "HSE06": 21.1}, "static_permittivity_11_22_33": {"r²SCAN+rVV10": [18.7, 21.9, 22.9], "r²SCAN": [19.2, 22.7, 23.6], "PBEsol": [19.9, 23.6, 24.0], "LDA": [18.9, 22.4, 22.9], "HSE06": [18.5, 21.8, 23.1]}, "mean_optical_permittivity": {"r²SCAN+rVV10": 4.6, "r²SCAN": 4.58, "PBEsol": 4.99, "LDA": 5.02, "HSE06": 4.3}, "e33_C_per_m2": {"r²SCAN+rVV10": -1.13, "r²SCAN": -1.0, "PBEsol": -1.05, "LDA": -1.2, "HSE06": -0.97}, "e31_C_per_m2": {"r²SCAN+rVV10": -1.07, "r²SCAN": -1.28, "PBEsol": -1.02, "LDA": -0.77, "HSE06": -1.28}, "e32_C_per_m2": {"r²SCAN+rVV10": -1.06, "r²SCAN": -1.06, "PBEsol": -1.01, "LDA": -0.99, "HSE06": -1.02}, "e15_C_per_m2": {"r²SCAN+rVV10": -0.05, "r²SCAN": -0.09, "PBEsol": -0.04, "LDA": 0.02, "HSE06": -0.1}, "e24_C_per_m2": {"r²SCAN+rVV10": 0.57, "r²SCAN": 0.55, "PBEsol": 0.61, "LDA": 0.65, "HSE06": 0.49}, "d33_pm_per_V": {"r²SCAN+rVV10": -1.9, "r²SCAN": -1.4, "PBEsol": -1.8, "LDA": -2.4, "HSE06": -1.3}, "d31_pm_per_V": {"r²SCAN+rVV10": -1.7, "r²SCAN": -2.7, "PBEsol": -1.7, "LDA": -0.6, "HSE06": -2.8}, "d32_pm_per_V": {"r²SCAN+rVV10": -1.4, "r²SCAN": -1.3, "PBEsol": -1.4, "LDA": -1.4, "HSE06": -1.2}, "d15_pm_per_V": {"r²SCAN+rVV10": -0.6, "r²SCAN": -1.2, "PBEsol": -0.6, "LDA": 0.3, "HSE06": -1.3}, "d24_pm_per_V": {"r²SCAN+rVV10": 6.6, "r²SCAN": 6.6, "PBEsol": 7.6, "LDA": 7.7, "HSE06": 5.8}, "d33f_pm_per_V": {"r²SCAN+rVV10": -2.9, "r²SCAN": -2.56, "PBEsol": -2.81, "LDA": -3.08, "HSE06": -2.46}, "C11_C22_C33_GPa": {"r²SCAN+rVV10": [375, 392, 389], "r²SCAN": [357, 389, 389], "PBEsol": [359, 376, 373], "LDA": [391, 396, 389], "HSE06": [352, 395, 395]}, "C23_C13_C12_GPa": {"r²SCAN+rVV10": [133, 115, 151], "r²SCAN": [131, 108, 142], "PBEsol": [130, 114, 146], "LDA": [140, 129, 163], "HSE06": [131, 104, 139]}, "C44_C55_C66_GPa": {"r²SCAN+rVV10": [86, 82, 112], "r²SCAN": [84, 78, 108], "PBEsol": [80, 77, 105], "LDA": [84, 84, 113], "HSE06": [86, 77, 108]}, "Hill_bulk_and_shear_moduli_GPa": {"r²SCAN+rVV10": [217, 104], "r²SCAN": [210, 102], "PBEsol": [209, 98], "LDA": [226, 104], "HSE06": [209, 103]}, "gap_eV": {"r²SCAN+rVV10": 3.89, "r²SCAN": 3.97, "PBEsol": 3.5, "LDA": 3.45, "HSE06": 5.07}, "lattice_constants_A": {"r²SCAN+rVV10": [5.233, 5.067, 5.097], "r²SCAN": [5.249, 5.078, 5.111], "PBEsol": [5.229, 5.064, 5.093], "LDA": [5.181, 5.024, 5.049], "HSE06": [5.246, 5.08, 5.112]}, "what_explains_them_in_r²SCAN+rVV10": {"volume_per_cation_site_A3": 33.78, "density_g_per_cm3": 9.746, "by_element": {"Y": {"coordination": 6.3, "bond_A": 2.26, "bader_charge_e": 2.24, "mean_born_charge_e": 3.95, "shift_against_O_pm_per_MV_per_cm": 1.01, "shift_against_O_pm_per_percent_of_strain": -1.17}, "Hf": {"coordination": 6.6, "bond_A": 2.129, "bader_charge_e": 2.72, "mean_born_charge_e": 5.14, "shift_against_O_pm_per_MV_per_cm": 0.75, "shift_against_O_pm_per_percent_of_strain": -0.85}, "O": {"coordination": 3.4, "bond_A": 2.14, "bader_charge_e": -1.37, "mean_born_charge_e": -2.58}}, "largest_shear_stress_that_the_held_shape_leaves_GPa": 1.0, "anions'_mean_polar_shift_A": 0.246, "vacancies'_and_guest_anions'_sites": [{"what": "anion vacancy", "bonded_sites": ["Hf", "Y", "Y"], "nearest_dopant_A": 2.0, "nearest_vacancy_A": 3.0}, {"what": "anion vacancy", "bonded_sites": ["Hf", "Hf", "Y"], "nearest_dopant_A": 2.2, "nearest_vacancy_A": 3.0}], "effective_polar_frequency_per_cm": 299, "ions'_part_of_the_permittivity_33": {"linear": 18.3, "between fields of ±1 MV/cm": 18.3}, "with_the_ions_clamped": {"e33_C_per_m2": 0.53, "C33_GPa": 441}, "ions'_part_of_e33_C_per_m2": {"linear": -1.66, "between strains of ±0.5%": -1.66}}}, "tetragonal (P4₂/nmc)": {"mean_static_permittivity": {"r²SCAN+rVV10": 28.3, "r²SCAN": 29.3, "PBEsol": 29.8, "LDA": 32.0, "HSE06": 27.7}, "static_permittivity's_principal_values": {"r²SCAN+rVV10": [23.6, 30.3, 31.1], "r²SCAN": [23.5, 31.8, 32.5], "PBEsol": [24.8, 31.7, 32.7], "LDA": [25.9, 30.2, 39.9], "HSE06": [22.9, 29.8, 30.3]}, "mean_optical_permittivity": {"r²SCAN+rVV10": 4.61, "r²SCAN": 4.59, "PBEsol": 5.0, "LDA": 5.04, "HSE06": 4.32}, "Hill_bulk_and_shear_moduli_GPa": {"r²SCAN+rVV10": [212, 82]}, "gap_eV": {"r²SCAN+rVV10": 4.79, "r²SCAN": 4.81, "PBEsol": 4.24, "LDA": 4.32, "HSE06": 5.98}, "lattice_constants_A": {"r²SCAN+rVV10": [5.138, 5.102, 5.113], "r²SCAN": [5.156, 5.115, 5.124], "PBEsol": [5.133, 5.1, 5.109], "LDA": [5.066, 5.053, 5.069], "HSE06": [5.152, 5.114, 5.123]}, "share_of_Hf_and_Zr_with_eight_bonds_of_those_that_vacancies_allow": {"r²SCAN+rVV10": 0.38, "r²SCAN": 0.38, "PBEsol": 0.38, "LDA": 0.52, "HSE06": 0.38}, "what_explains_them_in_r²SCAN+rVV10": {"volume_per_cation_site_A3": 33.5, "density_g_per_cm3": 9.827, "by_element": {"Y": {"coordination": 7.2, "bond_A": 2.312, "bader_charge_e": 2.26, "mean_born_charge_e": 3.96, "shift_against_O_pm_per_MV_per_cm": 0.87}, "Hf": {"coordination": 6.6, "bond_A": 2.133, "bader_charge_e": 2.73, "mean_born_charge_e": 5.18, "shift_against_O_pm_per_MV_per_cm": 1.07}, "O": {"coordination": 3.4, "bond_A": 2.15, "bader_charge_e": -1.38, "mean_born_charge_e": -2.6}}, "largest_shear_stress_that_the_held_shape_leaves_GPa": 0.5, "anions'_mean_tetragonal_shift_along_a_b_c_A": [0.17, 0.06, 0.06], "vacancies'_and_guest_anions'_sites": [{"what": "anion vacancy", "bonded_sites": ["Hf", "Hf", "Hf", "Y"], "nearest_dopant_A": 2.1, "nearest_vacancy_A": 5.7}, {"what": "anion vacancy", "bonded_sites": ["Hf", "Hf", "Hf", "Y"], "nearest_dopant_A": 2.4, "nearest_vacancy_A": 5.7}], "effective_polar_frequency_per_cm": 250, "ions'_part_of_the_permittivity_33": {"linear": 25.5, "between fields of ±1 MV/cm": 25.8}}}, "monoclinic (P2₁/c)": {"mean_static_permittivity": {"r²SCAN+rVV10": 18.3, "r²SCAN": 20.0, "PBEsol": 20.3, "LDA": 18.3, "HSE06": 17.2}, "static_permittivity's_principal_values": {"r²SCAN+rVV10": [15.9, 18.4, 20.6], "r²SCAN": [17.2, 18.8, 24.1], "PBEsol": [17.4, 19.4, 24.1], "LDA": [15.8, 18.5, 20.7], "HSE06": [15.1, 17.5, 19.1]}, "mean_optical_permittivity": {"r²SCAN+rVV10": 4.47, "r²SCAN": 4.44, "PBEsol": 4.84, "LDA": 4.86, "HSE06": 4.16}, "Hill_bulk_and_shear_moduli_GPa": {"r²SCAN+rVV10": [200, 92]}, "gap_eV": {"r²SCAN+rVV10": 4.3, "r²SCAN": 4.31, "PBEsol": 3.78, "LDA": 3.78, "HSE06": 5.22}, "lattice_constants_A": {"r²SCAN+rVV10": [5.283, 5.127, 5.19], "r²SCAN": [5.305, 5.144, 5.198], "PBEsol": [5.283, 5.128, 5.189], "LDA": [5.23, 5.083, 5.15], "HSE06": [5.324, 5.163, 5.192]}, "what_explains_them_in_r²SCAN+rVV10": {"angles_deg": [90.0, 90.0, 98.2], "volume_per_cation_site_A3": 34.79, "density_g_per_cm3": 9.466, "by_element": {"Y": {"coordination": 6.4, "bond_A": 2.261, "bader_charge_e": 2.23, "mean_born_charge_e": 3.9, "shift_against_O_pm_per_MV_per_cm": 0.65}, "Hf": {"coordination": 6.5, "bond_A": 2.123, "bader_charge_e": 2.72, "mean_born_charge_e": 5.09, "shift_against_O_pm_per_MV_per_cm": 0.54}, "O": {"coordination": 3.4, "bond_A": 2.136, "bader_charge_e": -1.37, "mean_born_charge_e": -2.55}}, "largest_shear_stress_that_the_held_shape_leaves_GPa": 0.4, "vacancies'_and_guest_anions'_sites": [{"what": "anion vacancy", "bonded_sites": ["Hf", "Hf", "Y"], "nearest_dopant_A": 2.0, "nearest_vacancy_A": 5.5}, {"what": "anion vacancy", "bonded_sites": ["Hf", "Hf", "Y"], "nearest_dopant_A": 2.1, "nearest_vacancy_A": 5.5}], "effective_polar_frequency_per_cm": 322, "ions'_part_of_the_permittivity_33": {"linear": 13.9, "between fields of ±1 MV/cm": 13.9}}}}, "changes": {"from": "HfO2 with Y on 12.5% of the cation sites and compensating vacancies on 3.12% of the O sites, stress-free", "the polar phase's mean static permittivity": {"r²SCAN+rVV10": -0.8, "r²SCAN": -0.3, "PBEsol": -1.1, "LDA": -1.3, "HSE06": -0.7, "methods_agree_on_the_sign": "yes"}, "the polar phase's e33, in C/m²": {"r²SCAN+rVV10": -0.42, "r²SCAN": -0.33, "PBEsol": -0.44, "LDA": -0.43, "HSE06": -0.39, "methods_agree_on_the_sign": "yes"}, "the polar phase's d33 with its plane clamped, in pm/V": {"r²SCAN+rVV10": -1.31, "r²SCAN": -0.95, "PBEsol": -1.51, "LDA": -1.32, "HSE06": -1.16, "methods_agree_on_the_sign": "yes"}, "the tetragonal phase's mean static permittivity": {"methods_agree_on_the_sign": "no", "note": "In at least one method the other case's tetragonal cell is far from its pure phase and is stable only as it's held."}, "the monoclinic phase's mean static permittivity": {"r²SCAN+rVV10": 1.2, "r²SCAN": 2.5, "PBEsol": 2.3, "LDA": 1.1, "HSE06": 0.4, "methods_agree_on_the_sign": "yes"}}, "r²SCAN+rVV10_structure_of_the_polar_phase": {"cell_A": [[10.466, 0.0, 0.0], [0.0, 10.134, 0.0], [0.0, 0.0, 10.193]], "fractional_positions": {"Y": "0.9901 0.9922 0.9947; 0.5080 0.4962 0.9862; 0.2459 0.7579 0.0026; 0.2431 0.2639 0.0014", "Hf": "0.9803 0.9942 0.4968; 0.9943 0.7631 0.7397; 0.0150 0.7603 0.2468; 0.9857 0.4908 0.0049; 0.9811 0.4908 0.5025; 0.0160 0.2572 0.7499; 0.0165 0.2569 0.2469; 0.7608 0.9930 0.7479; 0.7662 0.9937 0.2510; 0.7296 0.7632 0.0067; 0.7294 0.7596 0.5006; 0.7692 0.4883 0.7528; 0.7668 0.4925 0.2510; 0.7389 0.2564 0.0033; 0.7307 0.2578 0.4957; 0.4839 0.9961 0.0035; 0.4808 0.9928 0.5007; 0.5085 0.7636 0.7554; 0.5159 0.7617 0.2580; 0.4868 0.4938 0.4973; 0.5210 0.2545 0.7495; 0.5133 0.2625 0.2457; 0.2626 0.9900 0.7490; 0.2659 0.9905 0.2512; 0.2307 0.7596 0.5011; 0.2730 0.4749 0.7387; 0.2586 0.4812 0.2704; 0.2313 0.2502 0.5000", "O": "0.8538 0.8501 0.8668; 0.8759 0.8592 0.6184; 0.8634 0.8562 0.3749; 0.8754 0.8471 0.1271; 0.9328 0.5941 0.8259; 0.8213 0.5994 0.5818; 0.9331 0.5932 0.3286; 0.8150 0.5906 0.0714; 0.8756 0.3521 0.8770; 0.8821 0.3577 0.6263; 0.8631 0.3600 0.3781; 0.8851 0.3592 0.1283; 0.9275 0.0881 0.8010; 0.8089 0.0889 0.5634; 0.9317 0.0920 0.3209; 0.8119 0.0919 0.0767; 0.6134 0.8899 0.8772; 0.6249 0.8915 0.6293; 0.6158 0.8958 0.3799; 0.6312 0.9045 0.1281; 0.6547 0.6404 0.8348; 0.5642 0.6582 0.5790; 0.6801 0.6565 0.3301; 0.5635 0.6730 0.0844; 0.6339 0.3825 0.8664; 0.6352 0.3971 0.6207; 0.6123 0.3951 0.3717; 0.6438 0.3890 0.1280; 0.6797 0.1512 0.8268; 0.5653 0.1589 0.5716; 0.6793 0.1624 0.3185; 0.5596 0.1715 0.0660; 0.3714 0.8738 0.8751; 0.3762 0.8519 0.6268; 0.3639 0.8582 0.3802; 0.3881 0.8549 0.1331; 0.3667 0.6229 0.8465; 0.3186 0.5887 0.5716; 0.4267 0.5943 0.3224; 0.3827 0.3621 0.8602; 0.3851 0.3538 0.6203; 0.3649 0.3517 0.3792; 0.3827 0.3912 0.1323; 0.4268 0.0986 0.8227; 0.3143 0.0868 0.5735; 0.4339 0.0939 0.3265; 0.3228 0.0846 0.0827; 0.1216 0.8566 0.8600; 0.1253 0.8958 0.6207; 0.1121 0.8896 0.3774; 0.1343 0.8941 0.1325; 0.0766 0.6487 0.5917; 0.1821 0.6579 0.3246; 0.0741 0.6530 0.0738; 0.1250 0.4146 0.8700; 0.1335 0.3859 0.6240; 0.1146 0.3912 0.3820; 0.1319 0.4092 0.1344; 0.1714 0.1502 0.8190; 0.0616 0.1608 0.5668; 0.1825 0.1583 0.3236; 0.0649 0.1718 0.0778"}}, "notes_on_the_results": {"doubts": ["Of two searches for the stress-free polar phase, before any neutral vacancy was added, the less distorted cell was kept, which lay 11% of the way to another phase or variant. The other, at 40%, was 10 meV per formula unit lower in r²SCAN+rVV10.", "In every method the tetragonal cell has distorted with the cell's own period, and only 38 to 52% of the Hf and Zr that could have eight bonds keep them. That can halve its permittivity."]}, "run_times": ["one phase's search with PET-MAD, and its r²SCAN+rVV10 relaxations in our DFT code, 6 runs (94 atoms): 1,195 to 6,341 s each on 4 vCPUs (AMD EPYC).", "r²SCAN+rVV10 relaxations and responses to fields and strains, for 3 phases, in our DFT code (94 atoms): 6,006 s on 16 vCPUs (Intel Xeon).", "the phases relaxed again in r²SCAN, in our DFT code, with steps from PET-MAD (94 atoms): 674 s on 8 vCPUs (Intel Xeon).", "r²SCAN relaxations and responses to fields and strains, for 3 phases, in our DFT code (94 atoms): 1,780 s on 16 vCPUs (AMD EPYC).", "the phases relaxed again in PBEsol, in our DFT code, with steps from PET-MAD (94 atoms): 126 s on 8 vCPUs (Intel Xeon).", "PBEsol relaxations and responses to fields and strains, for 3 phases, in our DFT code (94 atoms): 2,298 s on 16 vCPUs (Intel Xeon).", "the phases relaxed again in LDA, in our DFT code, with steps from PET-MAD (94 atoms): 675 s on 8 vCPUs (Intel Xeon).", "LDA relaxations and responses to fields and strains, for 3 phases, in our DFT code (94 atoms): 1,248 s on 16 vCPUs (AMD EPYC).", "HSE06 relaxations and responses to fields and strains, for 3 phases, in our DFT code (94 atoms): 16,013 s on 16 vCPUs (AMD EPYC)."]}